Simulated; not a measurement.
{"formula": "Ba2IrO6", "space_group": "P6_3mc", "property": "surface energy and work function", "of": {"face": "(1 0 -1 1)", "terminations": ["Ba, with O at 0.10 Å beneath it as cut", "Ba, with 3 O at 0.22 Å beneath it as cut"]}, "method": {"name": "r²SCAN on a slab", "program": "dft", "known_error": "In our r²SCAN tests on four faces of Fe and Ni, work functions were 0.25 to 1.0 eV too low, and Fe's mean surface energy matched measurement; other magnets' are untested."}, "notes": ["The slab was started in the crystal's magnetic order, and no other was tried at the face.", "The surface stress is rough: in our test on one face of a metal, it went from 0.8 to 1.9 N/m with the mesh and the thickness.", "The moments are sizes, for each element's outermost atoms, however deep those lie. Each is within a sphere whose radius is about 0.4 of its atom's shortest bond, so a change in that bond at the face changes the value by that alone.", "The cut breaks 29.8 Ba–O (2.82 to 2.98 Å) bonds per nm², for the two new faces together.", "The slab's two sides differ, so its energy and stress are their means, and any pair of numbers is in the order of the terminations.", "The slab is bare and stoichiometric. A learned potential (PET-OMat) chose its cut and starting positions, from which r²SCAN relaxed it, with its middle held. A reconstruction may have been missed, and no other thickness was tried.", "The values leave out spin–orbit coupling.", "The remaining notes are on the crystal's structure and ground state.", "Without a U, r²SCAN can turn an insulating oxide or halide with moments into a metal.", "The magnetic orders were compared without spin–orbit coupling, which is strong on Ir, and can change which is lowest.", "r²SCAN can give a metal moments that are too large, or that the real one lacks, and can choose the wrong order."], "caution": "The crystal's structure or ground state is in some doubt; see the notes after the results.", "values": {"mean_surface_energy_J_per_m2": 0.62, "work_function_eV": [4.05, 4.56], "mean_tensile_surface_stress_averaged_over_directions_N_per_m": 0.5, "outer_atoms_move_out_from_slab_middle_A": [{"Ba": -0.25}, {"Ba": -0.36}], "moment_within_spheres_of_topmost_atoms_μB": [{"Ir": 0.48}, {"Ir": 0.22}], "their_moment_within_spheres_in_the_crystal_μB": [{"Ir": 0.36}, {"Ir": 0.36}]}, "structure": {"cell": {"a": 5.732, "c": 9.283}, "sites": [["Ba", "2a", 0, 0, 0], ["Ba", "2b", "1/3", "2/3", 0.2349], ["Ir", "2b", "1/3", "2/3", 0.8495], ["O", "6c", 0.1762, 0.8238, 0.7397], ["O", "6c", 0.4856, 0.5144, 0.9686]], "relaxed_in": "r²SCAN", "starting_structure": "a calculated one from the Alexandria database", "slab": {"atoms": 54, "thickness_A": 13.1, "surface_cell": {"a": 5.73, "b": 10.91, "gamma": 74.8}}}, "ground_state": {"method": "r²SCAN", "program": "dft", "energy_above_hull_meV_per_atom": 73, "magnetic_order": "ferromagnetic"}, "notes_on_the_results": {"notes": ["The remaining notes are on the crystal's structure and ground state.", "The Ir ions lie on a symmetry axis and, by a rough count from the net moment, may have their d level partly filled. Uniform strains that split it led to no clearly lower state, but no run started from a Jahn–Teller distortion that alternates from ion to ion. So r²SCAN could have missed a gap that needs such a distortion, or an order of the orbitals or charges.", "Spin–orbit coupling takes the ground state's density of states at the Fermi level from 0.38 to 0.60 per eV per atom. So large a change may come from a sharp peak, and is then unreliable."]}, "run_times": {"this_property": ["The learned potential PET-OMat, first guess at the structure, which DFT may not use (18 atoms): 7 s on 4 vCPUs (Intel Xeon).", "The learned potential PET-OMat, screening and relaxations of candidate slabs, 4 runs: from 65 s (at most 96 atoms, 1 face) to 5.0 min (at most 96 atoms, 10 faces) on 16 vCPUs (AMD EPYC), summing to 11 min.", "r²SCAN relaxation in a fixed cell, 3 runs (spin-polarised, cell with vacuum): from 75 s (36 atoms, 49 k-points, 5 steps) to 6.4 min (54 atoms, 28 k-points, 8 steps) on 16 vCPUs (AMD EPYC), summing to 11 min.", "r²SCAN single point, 6 runs (spin-polarised): from 29 s (18 atoms, 700 k-points) to 5.0 min (54 atoms, 50 k-points, cell with vacuum) on 16 vCPUs (AMD EPYC), summing to 14 min.", "Together these used 9.8 vCPU-hours.", "These runs were for 3 cuts of its faces together."]}}